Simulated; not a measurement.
{"formula": "CsNaRuBr6", "space_group": "C2", "property": "refractive index and optical absorption", "method": {"name": "r²SCAN+rVV10 by independent particles, moved to HSE06's gap, without excitons, local fields, phonons or spin–orbit coupling", "program": "dft", "known_error": "We have no test on magnets, and in our tests on 54 other crystals with direct gaps over 1.2 eV, it missed the refractive index measured below the gap by 3% on average."}, "notes": ["The onsets share the error of HSE06's gap. In our one test on a magnet of a 4d or 5d metal HSE06's gap was about 2 eV wider than the measured one, and in 44 magnetic insulators of 3d metals it missed by 0.7 eV on average.", "The remaining notes are on the crystal's structure and ground state.", "Without a U, the gap in r²SCAN+rVV10 of a compound with moments on an open d shell can be several times too narrow.", "r²SCAN+rVV10 can choose the wrong magnetic order, or give one to a crystal that really has none."], "caution": "Some of these results are doubtful; see the notes after them.", "values": {"refractive_index_at_long_wavelengths": 1.94, "electronic_permittivity": 3.77, "refractive_index_at_589_nm": 2.15, "refractive_index_at_589_nm_by_polarisation": {"at 17° from c": 2.03, "at 20° from a": 2.14, "along b": 2.27}, "birefringence_at_long_wavelengths": 0.083, "birefringence_at_589_nm": 0.242, "abbe_number": null, "onset_of_direct_absorption_at_1_per_μm_eV": 1.8, "onset_above_band_gap_eV": 0.03, "onset_of_direct_absorption_at_10_per_μm_eV": 2.54, "direct_absorption_at_589_nm_per_μm": 0, "efficiency_of_an_ideal_solar_cell_0.5_μm_thick_by_direct_absorption_percent": 15.7}, "structure": {"cell": {"a": 7.403, "b": 11.529, "c": 7.768, "beta": 92.87}, "sites": [["Cs", "2a", 0, 0, 0], ["Na", "2b", 0, 0.693, 0.5], ["Ru", "2b", 0, 0.333, 0.5], ["Br", "4c", 0.1554, 0.488, 0.673], ["Br", "4c", 0.1672, 0.1856, 0.6787], ["Br", "4c", 0.2462, 0.3271, 0.2888]], "relaxed_in": "r²SCAN+rVV10", "starting_structure": "a calculated one from the Alexandria database"}, "ground_state": {"method": "r²SCAN+rVV10", "program": "dft", "energy_above_hull_meV_per_atom": 93, "magnetic_order": "antiferromagnetic"}, "notes_on_the_results": {"notes": ["Every transition is moved up by 1.27 eV, which makes the least direct gap 1.78 eV, as in HSE06. That is also its band gap.", "The transition across r²SCAN+rVV10's least direct gap is forbidden or nearly so: its Kane energy 2|p|²/m is under 0.01 eV. No transition at that point up to 3.0 eV higher has a mean Kane energy of 1 eV.", "Some polarisation reaches 1 per μm at 1.79 eV, but from 1.90 to 2.28 eV none does, and only at 2.35 eV do they all. The first polarisation lies at 31° from c and the last at 27° from c, 4° apart. In between, the strongest absorption falls back to 0.00 per μm, at 2.14 eV.", "Up to 9 eV, the mean ε₂, smoothed by 0.1 eV, has 5 peaks, of which the lowest in energy and the most prominent are 2.9 at 2.7 eV, 2.9 at 3.3 eV, 3.8 at 4.5 eV and 4.6 at 6.0 eV.", "The mean index rises by 0.5759 from 656 to 486 nm, for an Abbe number of 2.0, which doesn't count, since the crystal absorbs at or near those wavelengths.", "Sunlight (AM1.5G) offers 20.3 mA/cm² above the band gap of 1.78 eV, of which a film 500 nm thick on a mirror, with no reflection at its front, absorbs 11.7. With only the radiative loss of a perfect absorber with that gap, a film's efficiency would be 15.7%. That is as uncertain as the absorption near the edge.", "The shift exceeds the gap that it corrects, so the strength of the absorption near the edge is uncertain. Where that absorption is strong, the index is uncertain too, even at long wavelengths. In a magnet one shift for all transitions is crude, and those within an ion's own shell, which colour many such crystals, are missing.", "A weaker band lies below the main absorption, and the onset at 1 per μm may be either's.", "The remaining notes are on the crystal's structure and ground state.", "The crystal's relaxation began in space group P312 with 9 atoms in the primitive cell, and didn't keep that symmetry.", "The ground state leaves out spin–orbit coupling, which is strong on Ru, and can change or remove the moments, and with them the order and any gap."]}, "run_times": {"this_property": ["HSE06 single point with band energies (18 atoms, 12 k-points, bands at 3 k-points, spin-polarised): 55 s on 32 vCPUs (Intel Xeon).", "r²SCAN+rVV10 single point with independent-particle optics (18 atoms, 72 k-points, 36-point k-mesh for the optics, 198 bands, k·p interpolation between the k-points, spin-polarised): 4.5 min on 16 vCPUs (Intel Xeon).", "r²SCAN+rVV10 single point with independent-particle optics (18 atoms, 72 k-points, 1 k-point for the optics, 41 empty bands, spin-polarised): 2.7 min on 16 vCPUs (Intel Xeon).", "Together these used 2.4 vCPU-hours."]}}